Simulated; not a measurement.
{"fragment": "NH2NH", "formula": "H3N2", "covered_by": "I*, 6 in the cell, or 5.3 a nm²", "face": "Mo(110)", "about": "Part of a network of reactions for the thermal atomic layer deposition of Mo on itself. The slab was cut from the crystal at rev-vdW-DF2's lattice (a = 3.149 Å), and is 6.7 Å thick, with its lowest 50% of atoms held. In rev-vdW-DF2's tests of this slab with Cl, CO and an adatom, a finer k-mesh than the energies' moved an energy of adsorption by up to 0.03 eV (1.5%), a wider cell (where the site was the same) by 0.02 eV (0.8%), and more held layers by 0.02 eV (0.9%), where the percentages are of those energies' mean size. ", "method": "Plane-wave PAW DFT in our DFT code. rev-vdW-DF2 made the structures and vibrations, from starts that learned potentials proposed, and r²SCAN+rVV10, optB88-vdW and RPBE are single points on those structures. optB88-vdW is close kin to rev-vdW-DF2, so their agreement shows little. RPBE has no dispersion, so it binds large fragments too weakly, to the slab and to each other. A star marks what is adsorbed. Energies are electronic, with no zero-point energy unless they say so. PET-MAD ran with D3 dispersion. The slab is Mo64, with its lowest 32 atoms held, in a cell of 1.12 nm² by 22.5 Å, with a dipole correction. Its k-mesh is 2×2 shifted for structures and 3×3 for energies, which are extrapolated from a Gaussian smearing of 0.2 eV. Each energy had a search for lower electronic states. rev-vdW-DF2's also tested for a magnet, and the other methods have spin only where it found one. In a bond or a structure the slab's atoms are marked (s) and the layer's (l), and z is from the slab's highest atom under the layer alone. Atoms count as bonded within 1.22 times the sum of their covalent radii plus 0.1 Å, and hollows of different stacking aren't told apart. Wavenumbers are with the slab held still, so by the reduced mass the stretch of a bond to one of its atoms is too low, by up to about half where that atom is much the lighter. The layer is held still too, so the stretch of a heavy atom's bond to one of its light atoms can be several times too low. The layer's copies are spectators, and whatever the equation names is added to them. Every structure has that same count, which stay whole on the slab but are arranged anew, and its energy is taken against the layer alone, as its own search arranged it, which needn't be the lowest way. What is added can squeeze the spectators into the rest of a small cell, which can cost more than on a wide face at this coverage. Only a metal atom that is added, bare or in a complex, may bond to spectators, and not if one of its ligands is their like. Any other bond to one counts as another species, and so as another step. Whether such a layer would form, or last at a process's temperature, isn't tested here.", "the_layer_alone_in_rev-vdW-DF2": {"copies_by_their_bonds": {"I to 3 Mo": 6}}, "known_errors": ["Against 9 binding energies of H, O and small molecules on Ru, Rh and Ir, derived from measurements, the mean absolute error was 0.33 eV (29% of the mean size) in rev-vdW-DF2, 0.49 (43%) in r²SCAN+rVV10, 0.33 (29%) in optB88-vdW and 0.29 (25%) in RPBE. In rev-vdW-DF2, all of them were too strong. RPBE's error is mostly that of NH₃ and two alkanes, which it binds too weakly or not at all. In rev-vdW-DF2, 7 differences between them of over 0.2 eV (0.61 on average) were 25% off, and 100% had the right sign. So rev-vdW-DF2 missed our pass mark (0.2 eV and 25%, with differences under 50% off and 85% right in sign). Trends between faces are barely tested. No measured case had a halogen, a precursor or a large ligand, or was on Mo or a compound.", "That check is of clean faces. Among spectators only two values were checked, water's binding among O on Ru and CO's barrier to burning among O on Rh (with 0.44 of a layer, against the measured 0.5), and the mean absolute error was 0.18 eV (20% of the mean size) in rev-vdW-DF2, 0.33 (37%) in r²SCAN+rVV10, 0.18 (21%) in optB88-vdW and 0.27 (30%) in RPBE. These are too few for a pass.", "A lower arrangement may exist. A fragment that is no step's reactant has seldom had such a start.", "Of 161 random states and tops on covered faces, a search twice as long from another seed found one lower by over 0.1 eV for 29 (18%), by 1.12 eV at most, and only a higher one for 25. It found one for 1 of the 2 that had none.", "In 14 random cases with no spin in the narrower cells, VASP's r²SCAN+rVV10 gave the saddles' heights over their two ends within 0.008 eV of this program's on average (1.0% of their mean size), and 0.04 eV at worst."], "search": "The learned potential PET-MAD relaxed 72 starts, and then 32 changes to the lowest. Another learned potential relaxed the lowest again. DFT relaxed 4 of the proposed structures.", "reaction": "2 NH3(g) → NH2NH* + 1.5 H2(g)", "its_energy_eV": {"covered": {"rev-vdW-DF2": 0.19, "r²SCAN+rVV10": 0.23, "optB88-vdW": 0.17, "RPBE": 1.33, "range": "1.16 eV, 242% of their mean size (0.06 eV without RPBE)", "signs": "agree"}, "clean": {"rev-vdW-DF2": -0.38, "r²SCAN+rVV10": -0.35, "optB88-vdW": -0.4, "RPBE": 0.56}}, "rise_from_the_clean_face_eV": {"rev-vdW-DF2": 0.57, "r²SCAN+rVV10": 0.58, "optB88-vdW": 0.57, "RPBE": 0.77, "range": "0.20 eV, 32% of their mean size (0.01 eV without RPBE)", "signs": "agree"}, "in_rev-vdW-DF2": {"bonded": "N to 2 Mo; N to 1 Mo", "bonded_on_the_clean_face": "N to 2 Mo; N to 1 Mo", "bonds_to_the_slab_Å": {"N1–Mo(s)": [2.14, 2.17], "N3–Mo(s)": [2.26]}, "own_bonds_Å": {"N1–H2": 1.03, "N1–N3": 1.45, "N3–H4": 1.03, "N3–H5": 1.03}, "bader_charge_e": -0.48, "bader_charges_e": {"N1": -0.83, "H2": 0.35, "N3": -0.74, "H4": 0.37, "H5": 0.37}, "work_function_eV": {"the_layer_alone": 4.17, "with_it": 4.01}, "wavenumbers_cm-1": "209 218 382 414 478 620 737 890 1068 1206 1316 1537 3189 3260 3284", "to_the_nearest_spectators_Å": ["H5–I(l) 2.86", "H4–I(l) 3.01", "H2–I(l) 3.07"], "structure_Å": "N1 0.00 0.00 1.63; H2 -0.60 -0.18 2.45; N3 1.24 0.63 2.05; H4 1.83 -0.03 2.59; H5 1.02 1.46 2.62; Mo(s) -0.87 1.06 -0.01; Mo(s) 0.12 -1.49 0.06; Mo(s) 1.96 1.02 -0.05; I(l) -1.45 2.90 2.59; I(l) 3.73 -2.34 2.33; I(l) -3.60 -0.78 2.34"}, "run_times": ["a search for a fragment's layers with the learned potential PET-MAD (74 atoms): 528 s on 16 vCPUs (AMD EPYC).", "anneals by molecular dynamics, and relaxations with a learned potential, and not DFT (70 atoms): 91 s on one shared H100.", "relaxations with a learned potential, and not DFT, 2 runs (70 to 75 atoms): 1 s each on one shared H100.", "rev-vdW-DF2 relaxation of a slab in our DFT code, 8 runs (70 to 75 atoms): 46 to 167 s each on 16 vCPUs (AMD EPYC, Intel Xeon).", "rev-vdW-DF2 single point on a slab in our DFT code, with a search for lower electronic states, 3 runs (70 to 75 atoms): 26 to 441 s each on 16 vCPUs (AMD EPYC).", "a search for a fragment's poses with the learned potential PET-MAD (69 atoms): 88 s on 16 vCPUs (AMD EPYC).", "a search for a fragment's poses among spectators with the learned potential PET-MAD (75 atoms): 273 s on 16 vCPUs (AMD EPYC).", "r²SCAN+rVV10 single point on a slab in our DFT code, with a search for lower electronic states, 2 runs (70 to 75 atoms): 207 to 308 s each on 16 vCPUs (AMD EPYC, Intel Xeon).", "optB88-vdW single point on a slab in our DFT code, with a search for lower electronic states, 2 runs (70 to 75 atoms): 42 to 74 s each on 16 vCPUs (AMD EPYC).", "RPBE single point on a slab in our DFT code, with a search for lower electronic states, 2 runs (70 to 75 atoms): 35 to 44 s each on 16 vCPUs (AMD EPYC).", "rev-vdW-DF2 force constants of an adsorbate by finite differences in our DFT code (75 atoms): 908 s on 16 vCPUs (Intel Xeon)."]}